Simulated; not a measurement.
{"formula": "Ba2Al2Sb3", "space_group": "C2/m", "property": "relaxed structure and formation energy", "method": {"name": "r²SCAN+rVV10", "program": "dft"}, "notes": ["A learned potential took the relaxation's first steps, and DFT finished it. No distortion of lower symmetry was looked for, except any that an order of spins or orbitals brings, so the crystal may be unstable against one.", "The values with spin–orbit coupling rest on a further run, with no atom moved. All the others leave it out.", "The hull is built from a list of measured and predicted phases of these elements, in the same method. Most of those were relaxed by a learned potential and then loosely by DFT, which in a few left the potential's cell as it was.", "The states at the Fermi level are averaged over about 0.1 eV.", "A label such as Ba1 counts that element's sites, in the structure's order.", "The formation energy is relative to bcc Ba, fcc Al and rhombohedral Sb.", "Our list of phases has no other structure of this formula, so none was compared."], "structure": {"cell": {"a": 17.322, "b": 4.631, "c": 13.981, "beta": 124.26}, "sites": [["Ba", "4i", 0.1004, 0, 0.466], ["Ba", "4i", 0.2421, 0, 0.8511], ["Al", "4i", 0.0937, 0, 0.1644], ["Al", "4i", 0.4578, 0, 0.191], ["Sb", "4i", 0.0932, 0, 0.9482], ["Sb", "4i", 0.3522, 0, 0.7015], ["Sb", "4i", 0.4123, 0, 0.3416]], "relaxed_in": "r²SCAN+rVV10", "before_relaxation": {"source": "a calculated one from the Open Quantum Materials Database", "space_group": "C2/m", "cell": {"a": 17.453, "b": 4.722, "c": 14.083, "beta": 124.65}, "sites": [["Ba", "4i", 0.1022, 0, 0.4647], ["Ba", "4i", 0.2394, 0, 0.8482], ["Al", "4i", 0.0931, 0, 0.1623], ["Al", "4i", 0.4553, 0, 0.1873], ["Sb", "4i", 0.0953, 0, 0.9514], ["Sb", "4i", 0.3542, 0, 0.7052], ["Sb", "4i", 0.4169, 0, 0.3463]]}}, "values": {"formation_energy_eV_per_atom": -0.756, "energy_above_hull_meV_per_atom": 81, "cohesive_energy_eV_per_atom": 3.66, "band_gap_eV": 0.0, "states_at_fermi_level_per_eV_per_atom": 0.22, "unenhanced_sommerfeld_coefficient_mJ_per_K2_per_mol_of_atoms": 0.53, "density_g_per_cm3": 4.97, "volume_Å3_per_atom": 33.11, "magnetic_order": "none", "formation_energy_with_spin_orbit_eV_per_atom": -0.757, "band_gap_with_spin_orbit_eV": 0.0, "states_at_fermi_level_with_spin_orbit_per_eV_per_atom": 0.22, "dimensions_of_bonding": 3, "is_polar": false, "nearest_neighbours_Å": {"Al–Sb": 2.63, "Ba–Sb": 3.41}, "neighbours": {"Ba1": "7 Sb (2 at 3.55, 2 at 3.65 and 3 at 3.70 Å)", "Ba2": "6 Sb at 3.41 to 3.54 Å and 4 Al (2 at 3.77 and 2 at 3.93 Å)", "Al1": "4 Sb (1 at 2.69, 2 at 2.79 and 1 at 3.02 Å), 2 Al at 3.47 Å and 2 Ba at 3.77 Å", "Al2": "4 Sb (1 at 2.63, 1 at 2.74 and 2 at 2.83 Å), 2 Al at 3.47 Å and 4 Ba (2 at 3.93 and 2 at 3.94 Å)", "Sb1": "4 Al (1 at 2.69, 2 at 2.83 and 1 at 3.02 Å) and 3 Ba (2 at 3.52 and 1 at 3.53 Å)", "Sb2": "3 Al (1 at 2.74 and 2 at 2.79 Å) and 4 Ba (1 at 3.54 and 3 at 3.70 Å)", "Sb3": "1 Al at 2.63 Å and 6 Ba (2 at 3.41, 2 at 3.55 and 2 at 3.65 Å)"}, "shortest_distances_of_other_pairs_Å": {"Sb–Sb": 3.7}, "lowest_mixture_of_other_formulas": [{"formula": "Ba7Al4Sb9", "space_group": "Pmmn", "share_of_atoms": 0.816, "formation_energy_eV_per_atom": -0.989, "structure_is_from": "the Materials Project"}, {"formula": "AlSb", "space_group": "F-43m", "share_of_atoms": 0.122, "formation_energy_eV_per_atom": -0.238, "structure_is_from": "the Materials Project"}, {"formula": "Al", "share_of_atoms": 0.061}], "energy_above_that_mixture_meV_per_atom": 81}, "notes_on_the_results": {"notes": ["No moments survive from a start with parallel spins.", "Its electrons could fill whole bands, but these overlap the next by at least 0.81 eV."], "on_the_method": {"known_error": "On compounds with a large volume per atom in our tests, it missed measured formation enthalpies by 0.06 eV per atom and volumes by 1.7% on average. Its competing phases and elements may have used any of our builds. Put on one zero, their energies agreed within 0.13 meV per atom in nine of ten, but about one magnetic run in fifty ended in another state."}}, "run_times": {"relaxation_and_ground_state": ["The learned potential PET-MAD, first guess at the structure, which DFT may not use (14 atoms): 17 s on 4 vCPUs (AMD EPYC).", "r²SCAN+rVV10 single point (14 atoms, 20 k-points, spin-polarised): 26 s on 4 vCPUs (AMD EPYC).", "r²SCAN+rVV10 single point, 3 runs (14 atoms): from 11 s (80 k-points, light settings) to 13 s (80 k-points, spin-polarised, light settings) on 16 vCPUs (AMD EPYC), summing to 36 s.", "r²SCAN+rVV10 relaxation, 2 runs (14 atoms): 32 s (108 k-points, 10 steps) and 43 s (225 k-points, 6 steps) on 16 vCPUs (AMD EPYC).", "r²SCAN+rVV10 single point with band energies (14 atoms, 108 k-points, bands at 156 k-points): 20 s on 16 vCPUs (AMD EPYC).", "r²SCAN+rVV10 single point with density of states (14 atoms, 54 k-points, 432-point k-mesh for the density of states): 24 s on 16 vCPUs (AMD EPYC).", "r²SCAN+rVV10+SOC single point with density of states (14 atoms, 54 k-points, 432-point k-mesh for the density of states): 82 s on 16 vCPUs (AMD EPYC).", "Together these used 66 vCPU-minutes."]}}